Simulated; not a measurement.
{"material": "CaAg on AlN(0001)", "family": "contacts to nitride semiconductors", "design": {"semiconductor": "AlN", "face": "(0001)", "contact": "CaAg"}, "name": "CaAg on AlN(0001)", "semiconductor": "AlN", "semiconductor_face": "(0001)", "contact": "CaAg", "contact_structure": "relaxed from COD 1509163", "contact_space_group": "Cmcm", "spin": "none, so any magnetic order is left out", "terminating_element": null, "segregated_element": null, "method": "Periodic cells of alternating semiconductor and contact, each with two interfaces and its own orientation of the contact, which takes the strain. The learned potential PET-MAD chose each cell's endings and arrangement. Our DFT code then relaxed all but the semiconductor's middle in r²SCAN (PAW, 480 eV). A barrier joins r²SCAN's Fermi level to the bulk's HSE06 band edges through the electrostatic potential in that middle, with spin–orbit coupling in the valence edge. It is the named face's, and the interface energy is the mean of that face's and the opposite one's. The interface energy is against the bulk semiconductor and the strained contact, whose strain energy is the learned potential's, at the chemical potentials given, which are in the middle of any range that is left free, and against the pure element for any added atoms. That with no reservoir has each cell at the potentials that favour it least, of those that the two crystals allow. A relaxation has settled once its forces are under 0.12 eV/Å and the next step promises under 0.03 eV, or once they are under 0.35 eV/Å and two steps have gained under 0.03 eV.", "check_against_measurements": {"summary": "This method failed its comparison with measurements on such contacts. Against published electron barriers of 13 contacts on GaN and AlN, it was 1.16 eV off (root mean square), though studies of n-type and p-type layers differ by more than that among themselves. Within one study, the difference between two contacts was 1.00 eV off, which is worse than the 0.42 eV of predicting none. AlGaN₂, BN, most compounds and interface energies are unchecked. That comparison came before the search was made to favour stoichiometric faces, and a rerun of most of its cases was still worse than predicting none. The calculated gaps of GaN and AlN are 3.15 and 5.61 eV, against a measured 3.43 (Liu et al., MRS Proceedings) and 6.02 (Physical Review B 82, 075208, 2010). So these values are this method's, and aren't known to be a real contact's.", "properties": {}}, "notes": ["on this polar face the barrier is rough, as the potential's slope in the semiconductor's middle is followed in a straight line to the face", "every interface is clean and at 0 K; the search lets the outer 3 to 4 Å of each crystal mix, which for a reactive metal can take up most or all of the contact, as that may be only 11 Å thick", "the search is short and can miss the lowest arrangement, and the barriers have no image lowering or band bending", "the k-mesh is shifted to leave out the zone's centre, so states at a band's very edge aren't sampled; a negative barrier means that the Fermi level lies in the band, and its size is rough", "VASP supplied the band edges' small steps from the k-mesh to the true extrema, and the spin–orbit shift", "in choosing the cells, any more or less N than a stoichiometric face has was priced at whichever end of the semiconductor's range of chemical potentials favours it least", "the search could add or remove outer atoms, so the element that meets the contact needn't be the one that usually ends this face"], "electron_barrier_eV": 2.15, "hole_barrier_eV": 3.46, "hse06_band_gap_eV": 5.61, "interface_energy_J_per_m2": 1.43, "interface_energy_with_no_reservoir_J_per_m2": 1.52, "values_are": "means over the cells", "cells_without_a_result": 0, "barrier_standard_error_eV": 0.16, "barrier_standard_error_is": "from the 0.27 eV by which such a contact's cells usually scatter", "chemical_potentials_against_the_elements_eV": {"Al": -1.63, "N": -1.63, "Ca": -0.31, "Ag": -0.31}, "cells": [{"contact_face": "(001)", "contact_strains_percent": [0.8, -4.8], "area_angstrom2": 66.8, "formula": "Ag18Al72Ca20N72", "electron_barrier_eV": 2.3, "hole_barrier_eV": 3.31, "interface_energy_J_per_m2": 1.36, "rough_electron_barrier_at_the_opposite_face_eV": 2.75, "k_mesh": [4, 4, 1], "largest_force_eV_per_angstrom": 0.078, "relaxation_settled": true, "thickest_mixed_layer_angstrom": 0.0, "contact_atoms": 38, "contact_atoms_over_3.6_angstrom_from_the_semiconductors": 26, "structure_from_the_learned_potential": {"lattice_angstrom": [[-1.553, 8.069, 0.0], [-7.765, -2.69, 0.0], [1.405, -3.204, 37.834]], "species": ["Ca", "Ca", "Ca", "Ag", "Ag", "Ag", "Ag", "Ag", "Ca", "Ca", "Ca", "Ca", "Ca", "N", "N", "N", "N", "N", "N", "N", "N", "Al", "Al", "Al", "Al", "Al", "Al", "Al", "Al", "N", "N", "N", "N", "N", "N", "N", "N", "Al", "Al", "Al", "Al", "Al", "Al", "Al", "Al", "N", "N", "N", "N", "N", "N", "N", "N", "Al", "Al", "Al", "Al", "Al", "Al", "Al", "Al", "N", "N", "N", "N", "N", "N", "N", "N", "Al", "Al", "Al", "Al", "Al", "Al", "Al", "Al", "N", "N", "N", "N", "N", "N", "N", "N", "Al", "Al", "Al", "Al", "Al", "Al", "Al", "Al", "N", "N", "N", "N", "N", "N", "N", "N", "Al", "Al", "Al", "Al", "Al", "Al", "Al", "Al", "N", "N", "N", "N", "N", "N", "N", "N", "Al", "Al", "Al", "Al", "Al", "Al", "Al", "Al", "N", "N", "N", "N", "N", "N", "N", "N", "Al", "Al", "Al", "Al", "Al", "Al", "Al", "Al", "N", "N", "N", "N", "N", "N", "N", "N", "Al", "Al", "Al", "Al", "Al", "Al", "Al", "Al", "Ag", "Ag", "Ag", "Ag", "Ca", "Ca", "Ca", "Ca", "Ag", "Ag", "Ag", "Ca", "Ca", "Ca", "Ca", "Ca", "Ag", "Ag", "Ag", "Ca", "Ca", "Ca", "Ag", "Ag", "Ag"], "cartesian_positions_angstrom": [[-8.105, 2.373, -15.548], [-2.524, 1.506, -15.423], [-5.886, 5.95, -15.407], [-3.286, 4.45, -15.363], [-5.591, 0.59, -15.252], [-2.546, 6.951, -14.487], [-7.301, -1.413, -14.428], [-5.478, 3.093, -14.248], [-3.568, 4.234, -12.195], [-7.49, 4.645, -12.187], [-4.668, 0.771, -12.059], [-7.798, 1.02, -12.055], [-1.407, 0.623, -11.977], [-1.499, 2.685, -10.44], [-6.195, 0.063, -10.393], [-4.622, 2.693, -10.381], [-3.097, 0.024, -10.375], [-7.778, 2.7, -10.334], [-9.313, 5.351, -10.289], [-6.282, 5.332, -10.252], [-3.154, 5.333, -10.226], [-4.655, -0.942, -9.709], [-3.076, 1.83, -9.689], [-7.694, -0.904, -9.68], [-6.19, 1.86, -9.673], [-1.573, 4.501, -9.667], [-3.127, 7.104, -9.654], [-4.728, 4.473, -9.625], [-7.806, 4.451, -9.543], [-4.66, -0.894, -7.804], [-3.091, 1.802, -7.801], [-7.752, -0.892, -7.797], [-6.203, 1.803, -7.787], [-1.543, 4.473, -7.779], [-3.115, 7.171, -7.768], [-4.677, 4.471, -7.743], [-7.782, 4.471, -7.698], [-3.112, 0.004, -7.185], [-6.202, 0.006, -7.183], [-3.11, 5.37, -7.178], [-1.542, 2.688, -7.173], [-4.65, 2.686, -7.162], [-6.217, 5.387, -7.156], [-0.02, 0.006, -7.155], [-7.763, 2.671, -7.145], [-6.211, -0.0, -5.289], [-7.763, 2.681, -5.265], [-3.11, 0.002, -5.289], [-4.655, 2.684, -5.276], [-6.212, 5.384, -5.27], [-0.008, 0.004, -5.271], [-1.551, 2.686, -5.284], [-3.104, 5.377, -5.282], [-7.763, -0.895, -4.674], [-1.556, 4.48, -4.674], [-4.66, -0.894, -4.676], [-6.209, 1.79, -4.672], [-7.768, 4.483, -4.678], [-3.111, 7.171, -4.679], [-3.103, 1.79, -4.676], [-4.659, 4.482, -4.678], [-7.765, -0.897, -2.781], [-1.553, 4.483, -2.781], [-4.659, -0.897, -2.781], [-6.212, 1.793, -2.781], [-7.765, 4.483, -2.781], [-3.106, 7.173, -2.781], [-3.106, 1.793, -2.781], [-4.659, 4.483, -2.781], [-6.212, 0.0, -2.193], [-7.765, 2.69, -2.193], [-3.106, 0.0, -2.193], [-4.659, 2.69, -2.193], [-6.212, 5.38, -2.193], [0.0, 0.0, -2.193], [-1.553, 2.69, -2.193], [-3.106, 5.38, -2.193], [-6.212, 0.0, -0.294], [-7.765, 2.69, -0.294], [-3.106, 0.0, -0.294], [-4.659, 2.69, -0.294], [-6.212, 5.38, -0.294], [0.0, 0.0, -0.294], [-1.553, 2.69, -0.294], [-3.106, 5.38, -0.294], [-7.765, -0.897, 0.294], [-1.553, 4.483, 0.294], [-4.659, -0.897, 0.294], [-6.212, 1.793, 0.294], [-7.765, 4.483, 0.294], [-3.106, 7.173, 0.294], [-3.106, 1.793, 0.294], [-4.659, 4.483, 0.294], [-7.765, -0.897, 2.193], [-1.553, 4.483, 2.193], [-4.659, -0.897, 2.193], [-6.212, 1.793, 2.193], [-7.765, 4.483, 2.193], [-3.106, 7.173, 2.193], [-3.106, 1.793, 2.193], [-4.659, 4.483, 2.193], [-6.212, 0.0, 2.781], [-7.765, 2.69, 2.781], [-3.106, 0.0, 2.781], [-4.659, 2.69, 2.781], [-6.212, 5.38, 2.781], [0.0, 0.0, 2.781], [-1.553, 2.69, 2.781], [-3.106, 5.38, 2.781], [-6.213, 0.002, 4.692], [-7.76, 2.688, 4.693], [-3.105, 0.0, 4.701], [-4.664, 2.693, 4.69], [-6.209, 5.377, 4.693], [0.0, -0.0, 4.696], [-1.552, 2.689, 4.7], [-3.109, 5.38, 4.692], [-7.76, -0.897, 5.259], [-1.553, 4.49, 5.25], [-4.665, -0.9, 5.251], [-6.209, 1.793, 5.268], [-7.762, 4.481, 5.254], [-3.103, 7.169, 5.26], [-3.116, 1.8, 5.251], [-4.657, 4.481, 5.268], [-1.553, 4.496, 7.163], [-4.67, -0.901, 7.164], [-3.127, 1.808, 7.168], [-7.76, 4.481, 7.169], [-7.756, -0.898, 7.192], [-3.099, 7.168, 7.194], [-6.205, 1.789, 7.2], [-4.652, 4.482, 7.2], [-3.12, 0.007, 7.676], [-1.563, 2.701, 7.678], [-7.765, 2.693, 7.728], [-6.214, 5.38, 7.73], [-9.301, 5.372, 7.726], [-6.2, -0.001, 7.756], [-3.097, 5.37, 7.753], [-4.669, 2.698, 7.779], [-3.128, 0.015, 9.574], [-1.575, 2.703, 9.576], [-7.77, 2.699, 9.637], [-6.225, 5.38, 9.64], [-9.307, 5.374, 9.692], [-6.199, -0.021, 9.731], [-3.08, 5.379, 9.727], [-4.678, 2.705, 9.765], [-3.143, 7.205, 10.132], [-7.811, -0.881, 10.149], [-3.097, 1.791, 10.219], [-4.616, -0.919, 10.27], [-1.511, 4.457, 10.275], [-7.742, 4.467, 10.295], [-6.259, 1.79, 10.315], [-4.679, 4.532, 10.32], [-3.096, 0.194, 12.406], [-1.661, 2.569, 12.412], [-7.612, 1.961, 12.705], [-5.46, 5.644, 12.709], [-4.691, 2.743, 13.143], [-6.478, -0.822, 13.204], [-2.49, 6.122, 13.205], [-7.233, 4.223, 15.36], [-0.572, 0.393, 15.342], [-4.26, 4.884, 15.387], [-6.304, 1.324, 15.4], [-1.53, 3.331, 15.452], [-3.6, -0.254, 15.463], [-4.601, 2.728, 17.745], [-2.552, 6.292, 17.737], [-6.682, -0.874, 17.743], [-1.953, 1.179, 17.739], [-7.642, 2.102, 17.766], [-5.598, 5.654, 17.774], [-7.257, 4.202, 20.112], [-3.612, -0.264, 20.138], [-1.533, 3.363, 20.066], [-0.592, 0.38, 20.082], [-6.225, 1.318, 20.109], [-4.236, 4.87, 20.145]]}, "structure_relaxed_in_r2scan": {"lattice_angstrom": [[-1.553, 8.069, 0.0], [-7.765, -2.69, 0.0], [1.422, -3.235, 37.844]], "species": ["Ca", "Ca", "Ca", "Ag", "Ag", "Ag", "Ag", "Ag", "Ca", "Ca", "Ca", "Ca", "Ca", "N", "N", "N", "N", "N", "N", "N", "N", "Al", "Al", "Al", "Al", "Al", "Al", "Al", "Al", "N", "N", "N", "N", "N", "N", "N", "N", "Al", "Al", "Al", "Al", "Al", "Al", "Al", "Al", "N", "N", "N", "N", "N", "N", "N", "N", "Al", "Al", "Al", "Al", "Al", "Al", "Al", "Al", "N", "N", "N", "N", "N", "N", "N", "N", "Al", "Al", "Al", "Al", "Al", "Al", "Al", "Al", "N", "N", "N", "N", "N", "N", "N", "N", "Al", "Al", "Al", "Al", "Al", "Al", "Al", "Al", "N", "N", "N", "N", "N", "N", "N", "N", "Al", "Al", "Al", "Al", "Al", "Al", "Al", "Al", "N", "N", "N", "N", "N", "N", "N", "N", "Al", "Al", "Al", "Al", "Al", "Al", "Al", "Al", "N", "N", "N", "N", "N", "N", "N", "N", "Al", "Al", "Al", "Al", "Al", "Al", "Al", "Al", "N", "N", "N", "N", "N", "N", "N", "N", "Al", "Al", "Al", "Al", "Al", "Al", "Al", "Al", "Ag", "Ag", "Ag", "Ag", "Ca", "Ca", "Ca", "Ca", "Ag", "Ag", "Ag", "Ca", "Ca", "Ca", "Ca", "Ca", "Ag", "Ag", "Ag", "Ca", "Ca", "Ca", "Ag", "Ag", "Ag"], "cartesian_positions_angstrom": [[-8.112, 2.385, -15.517], [-2.524, 1.524, -15.414], [-5.898, 5.962, -15.398], [-3.303, 4.462, -15.365], [-5.594, 0.597, -15.245], [-2.559, 6.966, -14.497], [-7.302, -1.401, -14.428], [-5.471, 3.092, -14.23], [-3.575, 4.285, -12.22], [-7.477, 4.651, -12.216], [-4.664, 0.774, -12.078], [-7.813, 1.02, -12.066], [-1.41, 0.619, -11.996], [-1.495, 2.688, -10.388], [-6.19, 0.063, -10.362], [-4.62, 2.698, -10.34], [-3.094, 0.026, -10.347], [-7.777, 2.699, -10.301], [-9.317, 5.356, -10.265], [-6.279, 5.336, -10.228], [-3.151, 5.334, -10.196], [-4.653, -0.937, -9.712], [-3.074, 1.832, -9.687], [-7.696, -0.903, -9.68], [-6.189, 1.859, -9.673], [-1.57, 4.499, -9.662], [-3.124, 7.11, -9.657], [-4.726, 4.473, -9.624], [-7.808, 4.453, -9.553], [-4.659, -0.892, -7.788], [-3.09, 1.802, -7.78], [-7.75, -0.892, -7.777], [-6.203, 1.802, -7.767], [-1.545, 4.472, -7.756], [-3.116, 7.171, -7.754], [-4.676, 4.472, -7.726], [-7.782, 4.471, -7.691], [-3.111, 0.004, -7.189], [-6.2, 0.006, -7.186], [-3.11, 5.371, -7.184], [-1.541, 2.687, -7.175], [-4.649, 2.686, -7.167], [-6.218, 5.387, -7.166], [-0.018, 0.005, -7.165], [-7.763, 2.673, -7.152], [-6.211, 0.0, -5.279], [-7.762, 2.682, -5.257], [-3.11, 0.002, -5.28], [-4.655, 2.684, -5.266], [-6.213, 5.386, -5.264], [-0.007, 0.005, -5.265], [-1.55, 2.686, -5.273], [-3.104, 5.378, -5.273], [-7.763, -0.895, -4.681], [-1.555, 4.48, -4.681], [-4.659, -0.894, -4.682], [-6.208, 1.79, -4.679], [-7.767, 4.484, -4.686], [-3.11, 7.172, -4.686], [-3.103, 1.79, -4.682], [-4.659, 4.483, -4.687], [-7.765, -0.897, -2.781], [-1.553, 4.483, -2.781], [-4.659, -0.897, -2.781], [-6.212, 1.793, -2.781], [-7.765, 4.483, -2.781], [-3.106, 7.173, -2.781], [-3.106, 1.793, -2.781], [-4.659, 4.483, -2.781], [-6.212, 0.0, -2.193], [-7.765, 2.69, -2.193], [-3.106, 0.0, -2.193], [-4.659, 2.69, -2.193], [-6.212, 5.38, -2.193], [0.0, 0.0, -2.193], [-1.553, 2.69, -2.193], [-3.106, 5.38, -2.193], [-6.212, 0.0, -0.294], [-7.765, 2.69, -0.294], [-3.106, 0.0, -0.294], [-4.659, 2.69, -0.294], [-6.212, 5.38, -0.294], [0.0, 0.0, -0.294], [-1.553, 2.69, -0.294], [-3.106, 5.38, -0.294], [-7.765, -0.897, 0.294], [-1.553, 4.483, 0.294], [-4.659, -0.897, 0.294], [-6.212, 1.793, 0.294], [-7.765, 4.483, 0.294], [-3.106, 7.173, 0.294], [-3.106, 1.793, 0.294], [-4.659, 4.483, 0.294], [-7.765, -0.897, 2.193], [-1.553, 4.483, 2.193], [-4.659, -0.897, 2.193], [-6.212, 1.793, 2.193], [-7.765, 4.483, 2.193], [-3.106, 7.173, 2.193], [-3.106, 1.793, 2.193], [-4.659, 4.483, 2.193], [-6.212, 0.0, 2.781], [-7.765, 2.69, 2.781], [-3.106, 0.0, 2.781], [-4.659, 2.69, 2.781], [-6.212, 5.38, 2.781], [0.0, 0.0, 2.781], [-1.553, 2.69, 2.781], [-3.106, 5.38, 2.781], [-6.213, 0.003, 4.68], [-7.761, 2.689, 4.683], [-3.106, 0.001, 4.687], [-4.665, 2.694, 4.68], [-6.209, 5.378, 4.683], [0.002, -0.001, 4.683], [-1.553, 2.69, 4.686], [-3.109, 5.38, 4.68], [-7.76, -0.897, 5.268], [-1.553, 4.489, 5.262], [-4.665, -0.899, 5.262], [-6.209, 1.792, 5.28], [-7.761, 4.481, 5.268], [-3.102, 7.17, 5.267], [-3.116, 1.8, 5.262], [-4.657, 4.482, 5.28], [-1.552, 4.492, 7.156], [-4.668, -0.9, 7.157], [-3.128, 1.807, 7.16], [-7.758, 4.48, 7.167], [-7.76, -0.899, 7.175], [-3.1, 7.171, 7.174], [-6.207, 1.789, 7.192], [-4.654, 4.483, 7.192], [-3.116, 0.007, 7.708], [-1.563, 2.697, 7.712], [-7.766, 2.688, 7.762], [-6.212, 5.383, 7.762], [-9.307, 5.374, 7.756], [-6.205, -0.005, 7.783], [-3.096, 5.377, 7.779], [-4.67, 2.698, 7.811], [-3.122, 0.019, 9.584], [-1.576, 2.698, 9.589], [-7.772, 2.687, 9.659], [-6.217, 5.39, 9.661], [-9.306, 5.373, 9.683], [-6.212, -0.023, 9.713], [-3.084, 5.391, 9.707], [-4.687, 2.71, 9.758], [-3.142, 7.213, 10.227], [-7.819, -0.888, 10.232], [-3.106, 1.794, 10.249], [-4.619, -0.894, 10.304], [-1.533, 4.453, 10.308], [-7.744, 4.468, 10.281], [-6.255, 1.772, 10.373], [-4.663, 4.539, 10.365], [-3.081, 0.175, 12.442], [-1.646, 2.567, 12.449], [-7.613, 1.984, 12.744], [-5.48, 5.63, 12.744], [-4.675, 2.73, 13.175], [-6.484, -0.807, 13.219], [-2.504, 6.117, 13.231], [-7.239, 4.224, 15.35], [-0.582, 0.398, 15.348], [-4.268, 4.879, 15.404], [-6.311, 1.324, 15.413], [-1.539, 3.334, 15.458], [-3.608, -0.252, 15.472], [-4.598, 2.716, 17.759], [-2.543, 6.29, 17.742], [-6.676, -0.875, 17.751], [-1.941, 1.177, 17.746], [-7.629, 2.096, 17.777], [-5.591, 5.64, 17.781], [-7.255, 4.196, 20.121], [-3.604, -0.272, 20.141], [-1.524, 3.354, 20.078], [-0.582, 0.374, 20.096], [-6.227, 1.311, 20.133], [-4.238, 4.854, 20.156]]}}, {"contact_face": "(010)", "contact_strains_percent": [0.9, -1.8], "area_angstrom2": 75.2, "formula": "Ag19Al81Ca21N81", "electron_barrier_eV": 2.27, "hole_barrier_eV": 3.34, "interface_energy_J_per_m2": 1.42, "rough_electron_barrier_at_the_opposite_face_eV": 3.56, "k_mesh": [4, 4, 1], "largest_force_eV_per_angstrom": 0.086, "relaxation_settled": true, "thickest_mixed_layer_angstrom": 0.0, "contact_atoms": 40, "contact_atoms_over_3.6_angstrom_from_the_semiconductors": 24, "structure_from_the_learned_potential": {"lattice_angstrom": [[9.318, 0.0, 0.0], [-4.659, 8.069, 0.0], [-2.159, 0.562, 37.102]], "species": ["Ca", "Ca", "Ca", "Ca", "Ag", "Ag", "Ag", "Ag", "Ag", "Ag", "Ag", "Ca", "Ca", "Ca", "Ca", "Ca", "N", "N", "N", "N", "N", "N", "N", "N", "N", "Al", "Al", "Al", "Al", "Al", "Al", "Al", "Al", "Al", "N", "N", "N", "N", "N", "N", "N", "N", "N", "Al", "Al", "Al", "Al", "Al", "Al", "Al", "Al", "Al", "N", "N", "N", "N", "N", "N", "N", "N", "N", "Al", "Al", "Al", "Al", "Al", "Al", "Al", "Al", "Al", "N", "N", "N", "N", "N", "N", "N", "N", "N", "Al", "Al", "Al", "Al", "Al", "Al", "Al", "Al", "Al", "N", "N", "N", "N", "N", "N", "N", "N", "N", "Al", "Al", "Al", "Al", "Al", "Al", "Al", "Al", "Al", "N", "N", "N", "N", "N", "N", "N", "N", "N", "Al", "Al", "Al", "Al", "Al", "Al", "Al", "Al", "Al", "N", "N", "N", "N", "N", "N", "N", "N", "N", "Al", "Al", "Al", "Al", "Al", "Al", "Al", "Al", "Al", "N", "N", "N", "N", "N", "N", "N", "N", "N", "Al", "Al", "Al", "Al", "Al", "Al", "Al", "Al", "Al", "N", "N", "N", "N", "N", "N", "N", "N", "N", "Al", "Al", "Al", "Al", "Al", "Al", "Al", "Al", "Al", "Ag", "Ag", "Ag", "Ag", "Ca", "Ca", "Ca", "Ca", "Ca", "Ca", "Ca", "Ca", "Ag", "Ag", "Ag", "Ag", "Ag", "Ag", "Ag", "Ag", "Ca", "Ca", "Ca", "Ca"], "cartesian_positions_angstrom": [[8.324, 1.216, -15.741], [2.354, 3.152, -15.732], [5.895, 5.189, -15.612], [0.155, 7.253, -15.606], [5.365, 2.191, -14.854], [3.032, 6.214, -14.854], [1.817, 0.217, -14.723], [-0.46, 4.15, -14.682], [3.695, 3.9, -13.308], [6.999, 0.43, -13.306], [-1.626, 6.258, -13.279], [0.545, 2.006, -12.206], [6.514, 3.535, -12.039], [1.367, 5.885, -12.027], [4.746, 6.511, -12.029], [4.287, 0.916, -12.01], [1.489, 8.032, -10.377], [6.197, 5.366, -10.382], [3.092, 5.414, -10.366], [4.686, 2.655, -10.365], [0.014, 0.023, -10.317], [-1.528, 2.687, -10.298], [3.129, 0.035, -10.226], [0.043, 5.378, -10.217], [1.518, 2.666, -10.215], [4.626, 4.458, -9.729], [3.074, 7.214, -9.7], [6.234, 1.744, -9.692], [-3.059, 7.193, -9.681], [-1.509, 4.508, -9.673], [3.079, 1.823, -9.626], [-0.025, 7.155, -9.622], [1.567, 4.438, -9.622], [-0.029, 1.779, -9.558], [4.654, 4.478, -7.814], [3.099, 7.181, -7.795], [6.215, 1.781, -7.789], [-3.108, 7.167, -7.778], [-1.557, 4.482, -7.772], [3.11, 1.804, -7.74], [1.566, 4.478, -7.738], [0.003, 7.174, -7.736], [-0.008, 1.787, -7.702], [6.205, 5.375, -7.193], [3.114, 5.385, -7.184], [4.668, 2.693, -7.182], [3.104, 0.001, -7.173], [0.001, 5.376, -7.172], [6.212, -0.002, -7.164], [4.657, 8.052, -7.165], [7.749, 2.695, -7.163], [1.558, 2.69, -7.147], [-0.001, -0.009, -5.271], [-1.559, 2.691, -5.27], [-3.11, 5.377, -5.287], [3.102, -0.001, -5.273], [1.554, 2.689, -5.259], [-0.002, 5.375, -5.272], [6.215, 0.0, -5.27], [4.663, 2.692, -5.281], [3.112, 5.381, -5.282], [3.106, 7.17, -4.677], [6.21, 1.793, -4.677], [4.66, 4.483, -4.682], [-3.106, 7.168, -4.682], [-0.003, 1.79, -4.682], [-1.556, 4.484, -4.682], [-0.002, 7.17, -4.684], [3.109, 1.792, -4.681], [1.555, 4.485, -4.682], [3.106, 7.173, -2.781], [6.212, 1.793, -2.781], [4.659, 4.483, -2.781], [-3.106, 7.173, -2.781], [0.0, 1.793, -2.781], [-1.553, 4.483, -2.781], [0.0, 7.173, -2.781], [3.106, 1.793, -2.781], [1.553, 4.483, -2.781], [0.0, 0.0, -2.193], [-1.553, 2.69, -2.193], [-3.106, 5.38, -2.193], [3.106, 0.0, -2.193], [1.553, 2.69, -2.193], [0.0, 5.38, -2.193], [6.212, 0.0, -2.193], [4.659, 2.69, -2.193], [3.106, 5.38, -2.193], [0.0, 0.0, -0.294], [-1.553, 2.69, -0.294], [-3.106, 5.38, -0.294], [3.106, 0.0, -0.294], [1.553, 2.69, -0.294], [0.0, 5.38, -0.294], [6.212, 0.0, -0.294], [4.659, 2.69, -0.294], [3.106, 5.38, -0.294], [3.106, 7.173, 0.294], [6.212, 1.793, 0.294], [4.659, 4.483, 0.294], [-3.106, 7.173, 0.294], [0.0, 1.793, 0.294], [-1.553, 4.483, 0.294], [0.0, 7.173, 0.294], [3.106, 1.793, 0.294], [1.553, 4.483, 0.294], [3.106, 7.173, 2.193], [6.212, 1.793, 2.193], [4.659, 4.483, 2.193], [-3.106, 7.173, 2.193], [0.0, 1.793, 2.193], [-1.553, 4.483, 2.193], [0.0, 7.173, 2.193], [3.106, 1.793, 2.193], [1.553, 4.483, 2.193], [0.0, 0.0, 2.781], [-1.553, 2.69, 2.781], [-3.106, 5.38, 2.781], [3.106, 0.0, 2.781], [1.553, 2.69, 2.781], [0.0, 5.38, 2.781], [6.212, 0.0, 2.781], [4.659, 2.69, 2.781], [3.106, 5.38, 2.781], [0.0, -0.0, 4.691], [-1.554, 2.69, 4.701], [-3.106, 5.38, 4.691], [3.111, 0.003, 4.7], [1.556, 2.69, 4.69], [0.001, 5.383, 4.69], [6.21, -0.002, 4.69], [4.656, 2.689, 4.69], [3.102, 5.377, 4.704], [3.103, 7.178, 5.255], [6.203, 1.788, 5.255], [4.661, 4.479, 5.254], [-3.103, 7.175, 5.253], [0.008, 1.793, 5.253], [-1.549, 4.49, 5.254], [0.004, 7.172, 5.27], [3.106, 1.797, 5.27], [1.542, 4.477, 5.264], [0.014, 1.793, 7.17], [-3.101, 7.177, 7.169], [-1.546, 4.497, 7.171], [6.197, 1.785, 7.171], [4.663, 4.479, 7.175], [3.104, 7.18, 7.176], [1.531, 4.471, 7.192], [0.009, 7.172, 7.201], [3.109, 1.804, 7.202], [7.76, 2.688, 7.668], [3.094, 5.373, 7.682], [-3.102, 5.387, 7.712], [0.007, 0.002, 7.713], [3.109, 0.003, 7.737], [4.665, 2.693, 7.757], [6.216, 0.005, 7.759], [-0.005, 5.386, 7.77], [1.553, 2.683, 7.77], [7.748, 2.681, 9.549], [3.073, 5.361, 9.584], [-3.1, 5.386, 9.644], [0.007, 0.004, 9.646], [3.104, -0.001, 9.653], [4.677, 2.721, 9.723], [6.248, 0.001, 9.725], [-0.023, 5.39, 9.751], [1.549, 2.666, 9.753], [4.632, 4.548, 10.184], [3.147, 7.118, 10.185], [-1.588, 4.425, 10.213], [-0.07, 1.794, 10.222], [-3.093, 7.181, 10.246], [1.544, 4.48, 10.28], [6.247, 1.815, 10.293], [3.142, 1.776, 10.31], [0.002, 7.216, 10.32], [5.021, 6.5, 12.518], [-1.463, 2.75, 12.51], [4.006, 0.526, 12.604], [2.592, 5.092, 12.618], [-0.712, 5.612, 13.279], [1.39, 1.965, 13.278], [2.344, 8.042, 13.336], [5.021, 3.406, 13.342], [-3.806, 6.777, 15.695], [2.098, 4.807, 15.792], [-1.453, 2.758, 15.806], [4.277, 0.686, 15.84], [2.604, 7.812, 16.551], [4.952, 3.744, 16.554], [1.424, 1.748, 16.531], [-0.888, 5.755, 16.53], [6.111, 1.745, 18.233], [3.808, 5.793, 18.241], [0.28, 3.758, 18.224], [-2.094, 7.764, 18.246], [-0.294, 0.714, 19.025], [-2.644, 4.784, 19.029], [3.183, 2.748, 19.002], [0.859, 6.776, 19.001]]}, "structure_relaxed_in_r2scan": {"lattice_angstrom": [[9.318, 0.0, 0.0], [-4.659, 8.069, 0.0], [-2.149, 0.566, 37.157]], "species": ["Ca", "Ca", "Ca", "Ca", "Ag", "Ag", "Ag", "Ag", "Ag", "Ag", "Ag", "Ca", "Ca", "Ca", "Ca", "Ca", "N", "N", "N", "N", "N", "N", "N", "N", "N", "Al", "Al", "Al", "Al", "Al", "Al", "Al", "Al", "Al", "N", "N", "N", "N", "N", "N", "N", "N", "N", "Al", "Al", "Al", "Al", "Al", "Al", "Al", "Al", "Al", "N", "N", "N", "N", "N", "N", "N", "N", "N", "Al", "Al", "Al", "Al", "Al", "Al", "Al", "Al", "Al", "N", "N", "N", "N", "N", "N", "N", "N", "N", "Al", "Al", "Al", "Al", "Al", "Al", "Al", "Al", "Al", "N", "N", "N", "N", "N", "N", "N", "N", "N", "Al", "Al", "Al", "Al", "Al", "Al", "Al", "Al", "Al", "N", "N", "N", "N", "N", "N", "N", "N", "N", "Al", "Al", "Al", "Al", "Al", "Al", "Al", "Al", "Al", "N", "N", "N", "N", "N", "N", "N", "N", "N", "Al", "Al", "Al", "Al", "Al", "Al", "Al", "Al", "Al", "N", "N", "N", "N", "N", "N", "N", "N", "N", "Al", "Al", "Al", "Al", "Al", "Al", "Al", "Al", "Al", "N", "N", "N", "N", "N", "N", "N", "N", "N", "Al", "Al", "Al", "Al", "Al", "Al", "Al", "Al", "Al", "Ag", "Ag", "Ag", "Ag", "Ca", "Ca", "Ca", "Ca", "Ca", "Ca", "Ca", "Ca", "Ag", "Ag", "Ag", "Ag", "Ag", "Ag", "Ag", "Ag", "Ca", "Ca", "Ca", "Ca"], "cartesian_positions_angstrom": [[8.327, 1.205, -15.755], [2.356, 3.151, -15.747], [5.899, 5.194, -15.614], [0.15, 7.249, -15.611], [5.37, 2.19, -14.877], [3.035, 6.218, -14.858], [1.837, 0.217, -14.746], [-0.477, 4.142, -14.712], [3.709, 3.907, -13.339], [6.99, 0.426, -13.332], [-1.613, 6.256, -13.308], [0.538, 2.02, -12.213], [6.519, 3.545, -12.044], [1.363, 5.881, -12.028], [4.756, 6.515, -12.032], [4.274, 0.914, -12.012], [1.491, 8.036, -10.35], [6.198, 5.369, -10.361], [3.093, 5.416, -10.342], [4.686, 2.657, -10.341], [0.013, 0.022, -10.299], [-1.531, 2.69, -10.284], [3.13, 0.038, -10.203], [0.045, 5.379, -10.198], [1.518, 2.669, -10.206], [4.628, 4.461, -9.726], [3.073, 7.215, -9.696], [6.232, 1.746, -9.689], [-3.059, 7.197, -9.68], [-1.508, 4.511, -9.672], [3.078, 1.826, -9.623], [-0.022, 7.158, -9.619], [1.568, 4.44, -9.619], [-0.028, 1.78, -9.561], [4.654, 4.479, -7.799], [3.099, 7.18, -7.778], [6.214, 1.783, -7.773], [-3.107, 7.168, -7.765], [-1.558, 4.484, -7.76], [3.11, 1.806, -7.727], [1.567, 4.479, -7.725], [0.003, 7.174, -7.72], [-0.008, 1.788, -7.694], [6.205, 5.376, -7.193], [3.115, 5.385, -7.184], [4.667, 2.694, -7.182], [3.104, 0.003, -7.176], [0.002, 5.377, -7.175], [6.212, -0.0, -7.165], [4.657, 8.053, -7.168], [7.75, 2.696, -7.167], [1.557, 2.691, -7.148], [-0.001, -0.007, -5.264], [-1.559, 2.692, -5.264], [-3.109, 5.378, -5.279], [3.102, 0.001, -5.266], [1.553, 2.689, -5.251], [-0.001, 5.377, -5.265], [6.215, 0.001, -5.262], [4.664, 2.693, -5.272], [3.111, 5.383, -5.273], [3.107, 7.172, -4.682], [6.211, 1.794, -4.682], [4.66, 4.484, -4.686], [-3.106, 7.17, -4.687], [-0.003, 1.791, -4.688], [-1.555, 4.485, -4.687], [-0.002, 7.172, -4.69], [3.109, 1.794, -4.687], [1.555, 4.485, -4.687], [3.106, 7.173, -2.781], [6.212, 1.793, -2.781], [4.659, 4.483, -2.781], [-3.106, 7.173, -2.781], [0.0, 1.793, -2.781], [-1.553, 4.483, -2.781], [0.0, 7.173, -2.781], [3.106, 1.793, -2.781], [1.553, 4.483, -2.781], [0.0, 0.0, -2.193], [-1.553, 2.69, -2.193], [-3.106, 5.38, -2.193], [3.106, 0.0, -2.193], [1.553, 2.69, -2.193], [0.0, 5.38, -2.193], [6.212, 0.0, -2.193], [4.659, 2.69, -2.193], [3.106, 5.38, -2.193], [0.0, 0.0, -0.294], [-1.553, 2.69, -0.294], [-3.106, 5.38, -0.294], [3.106, 0.0, -0.294], [1.553, 2.69, -0.294], [0.0, 5.38, -0.294], [6.212, 0.0, -0.294], [4.659, 2.69, -0.294], [3.106, 5.38, -0.294], [3.106, 7.173, 0.294], [6.212, 1.793, 0.294], [4.659, 4.483, 0.294], [-3.106, 7.173, 0.294], [0.0, 1.793, 0.294], [-1.553, 4.483, 0.294], [0.0, 7.173, 0.294], [3.106, 1.793, 0.294], [1.553, 4.483, 0.294], [3.106, 7.173, 2.193], [6.212, 1.793, 2.193], [4.659, 4.483, 2.193], [-3.106, 7.173, 2.193], [0.0, 1.793, 2.193], [-1.553, 4.483, 2.193], [0.0, 7.173, 2.193], [3.106, 1.793, 2.193], [1.553, 4.483, 2.193], [0.0, 0.0, 2.781], [-1.553, 2.69, 2.781], [-3.106, 5.38, 2.781], [3.106, 0.0, 2.781], [1.553, 2.69, 2.781], [0.0, 5.38, 2.781], [6.212, 0.0, 2.781], [4.659, 2.69, 2.781], [3.106, 5.38, 2.781], [-0.0, -0.0, 4.683], [-1.554, 2.69, 4.691], [-3.106, 5.38, 4.682], [3.111, 0.004, 4.692], [1.556, 2.69, 4.684], [0.001, 5.383, 4.684], [6.209, -0.002, 4.682], [4.656, 2.689, 4.682], [3.1, 5.377, 4.694], [3.103, 7.176, 5.26], [6.203, 1.789, 5.262], [4.66, 4.479, 5.26], [-3.102, 7.175, 5.258], [0.007, 1.794, 5.26], [-1.55, 4.49, 5.261], [0.003, 7.172, 5.278], [3.106, 1.798, 5.278], [1.542, 4.477, 5.274], [0.01, 1.793, 7.16], [-3.098, 7.177, 7.158], [-1.548, 4.493, 7.161], [6.198, 1.786, 7.162], [4.662, 4.48, 7.163], [3.104, 7.177, 7.164], [1.53, 4.471, 7.186], [0.009, 7.17, 7.193], [3.107, 1.803, 7.193], [7.759, 2.687, 7.701], [3.094, 5.372, 7.708], [-3.102, 5.385, 7.731], [0.007, 0.001, 7.729], [3.11, 0.003, 7.761], [4.666, 2.695, 7.777], [6.219, 0.005, 7.777], [-0.009, 5.383, 7.796], [1.55, 2.682, 7.795], [7.751, 2.68, 9.568], [3.084, 5.365, 9.589], [-3.097, 5.391, 9.636], [0.014, -0.0, 9.633], [3.114, 0.002, 9.662], [4.678, 2.718, 9.707], [6.248, 0.002, 9.709], [-0.022, 5.383, 9.747], [1.544, 2.671, 9.744], [4.645, 4.544, 10.224], [3.154, 7.126, 10.214], [-1.592, 4.425, 10.257], [-0.067, 1.784, 10.259], [-3.094, 7.18, 10.261], [1.555, 4.483, 10.317], [6.245, 1.812, 10.341], [3.147, 1.788, 10.339], [0.019, 7.211, 10.338], [5.025, 6.496, 12.54], [-1.466, 2.739, 12.513], [4.051, 0.552, 12.627], [2.584, 5.081, 12.659], [-0.735, 5.622, 13.304], [1.388, 1.926, 13.299], [2.367, 8.02, 13.365], [5.032, 3.435, 13.364], [-3.816, 6.774, 15.704], [2.094, 4.798, 15.811], [-1.455, 2.753, 15.822], [4.291, 0.687, 15.864], [2.612, 7.805, 16.592], [4.954, 3.752, 16.593], [1.43, 1.736, 16.572], [-0.899, 5.754, 16.576], [6.118, 1.742, 18.252], [3.8, 5.791, 18.263], [0.28, 3.757, 18.242], [-2.091, 7.761, 18.27], [-0.285, 0.707, 19.063], [-2.656, 4.784, 19.07], [3.19, 2.744, 19.029], [0.862, 6.776, 19.038]]}}, {"contact_face": "(130)", "contact_strains_percent": [0.9, -3.5], "area_angstrom2": 75.2, "formula": "Ag18Al81Ca22N81", "electron_barrier_eV": 1.87, "hole_barrier_eV": 3.74, "interface_energy_J_per_m2": 1.49, "rough_electron_barrier_at_the_opposite_face_eV": 2.56, "k_mesh": [4, 4, 1], "largest_force_eV_per_angstrom": 0.048, "relaxation_settled": true, "thickest_mixed_layer_angstrom": 0.0, "contact_atoms": 40, "contact_atoms_over_3.6_angstrom_from_the_semiconductors": 25, "structure_from_the_learned_potential": {"lattice_angstrom": [[9.318, 0.0, 0.0], [-4.659, 8.069, 0.0], [1.081, 2.723, 36.861]], "species": ["Ca", "Ca", "Ca", "Ca", "Ag", "Ag", "Ag", "Ag", "Ca", "Ca", "Ca", "Ca", "Ca", "Ca", "N", "N", "N", "N", "N", "N", "N", "N", "N", "Al", "Al", "Al", "Al", "Al", "Al", "Al", "Al", "Al", "N", "N", "N", "N", "N", "N", "N", "N", "N", "Al", "Al", "Al", "Al", "Al", "Al", "Al", "Al", "Al", "N", "N", "N", "N", "N", "N", "N", "N", "N", "Al", "Al", "Al", "Al", "Al", "Al", "Al", "Al", "Al", "N", "N", "N", "N", "N", "N", "N", "N", "N", "Al", "Al", "Al", "Al", "Al", "Al", "Al", "Al", "Al", "N", "N", "N", "N", "N", "N", "N", "N", "N", "Al", "Al", "Al", "Al", "Al", "Al", "Al", "Al", "Al", "N", "N", "N", "N", "N", "N", "N", "N", "N", "Al", "Al", "Al", "Al", "Al", "Al", "Al", "Al", "Al", "N", "N", "N", "N", "N", "N", "N", "N", "N", "Al", "Al", "Al", "Al", "Al", "Al", "Al", "Al", "Al", "N", "N", "N", "N", "N", "N", "N", "N", "N", "Al", "Al", "Al", "Al", "Al", "Al", "Al", "Al", "Al", "N", "N", "N", "N", "N", "N", "N", "N", "N", "Al", "Al", "Al", "Al", "Al", "Al", "Al", "Al", "Al", "Ag", "Ag", "Ca", "Ca", "Ag", "Ca", "Ca", "Ag", "Ag", "Ag", "Ca", "Ca", "Ca", "Ca", "Ag", "Ag", "Ag", "Ag", "Ca", "Ca", "Ca", "Ca", "Ag", "Ag", "Ag", "Ag"], "cartesian_positions_angstrom": [[-1.105, 5.622, -15.67], [3.55, 5.757, -15.635], [5.751, 0.658, -15.514], [1.42, 0.682, -15.458], [1.292, 3.791, -14.567], [5.829, 3.788, -14.446], [8.256, 0.232, -13.85], [-0.978, 7.764, -13.5], [-0.756, 3.921, -12.258], [6.062, 1.675, -12.158], [5.149, 6.084, -12.136], [1.492, 6.414, -12.12], [3.225, 3.469, -12.121], [1.494, 0.897, -11.909], [3.131, 5.358, -10.488], [0.001, 5.366, -10.393], [1.572, 2.676, -10.395], [7.717, 2.701, -10.336], [6.204, 0.012, -10.339], [-4.598, 8.047, -10.325], [4.671, 2.67, -10.322], [3.046, 0.027, -10.271], [6.2, 5.39, -10.222], [3.139, 7.197, -9.732], [-0.062, 7.193, -9.727], [1.538, 4.47, -9.717], [-0.049, 1.8, -9.692], [4.688, 4.456, -9.644], [-1.584, 4.509, -9.635], [3.14, 1.771, -9.624], [-3.076, 7.158, -9.576], [6.217, 1.793, -9.55], [3.109, 7.164, -7.826], [1.559, 4.483, -7.828], [-0.005, 7.17, -7.81], [-0.006, 1.798, -7.803], [4.649, 4.474, -7.77], [-1.547, 4.481, -7.76], [3.109, 1.801, -7.754], [-3.105, 7.172, -7.715], [6.212, 1.792, -7.713], [0.008, 5.385, -7.186], [3.101, 5.382, -7.183], [1.548, 2.694, -7.181], [9.309, 0.002, -7.175], [1.551, 8.043, -7.179], [-1.544, 8.068, -7.157], [6.209, 5.374, -7.154], [-1.54, 2.695, -7.146], [4.649, 2.694, -7.133], [-0.008, 0.003, -5.284], [-1.549, 2.689, -5.269], [-3.108, 5.374, -5.27], [3.111, -0.0, -5.271], [1.549, 2.692, -5.289], [0.005, 5.38, -5.291], [6.213, -0.009, -5.287], [4.657, 2.69, -5.26], [3.102, 5.38, -5.291], [3.105, 7.171, -4.675], [6.213, 1.787, -4.676], [4.656, 4.485, -4.67], [-3.108, 7.173, -4.681], [0.001, 1.792, -4.672], [-1.55, 4.484, -4.674], [0.002, 7.17, -4.674], [3.102, 1.793, -4.673], [1.552, 4.483, -4.677], [3.106, 7.173, -2.781], [6.212, 1.793, -2.781], [4.659, 4.483, -2.781], [-3.106, 7.173, -2.781], [0.0, 1.793, -2.781], [-1.553, 4.483, -2.781], [0.0, 7.173, -2.781], [3.106, 1.793, -2.781], [1.553, 4.483, -2.781], [0.0, 0.0, -2.193], [-1.553, 2.69, -2.193], [-3.106, 5.38, -2.193], [3.106, 0.0, -2.193], [1.553, 2.69, -2.193], [0.0, 5.38, -2.193], [6.212, 0.0, -2.193], [4.659, 2.69, -2.193], [3.106, 5.38, -2.193], [0.0, 0.0, -0.294], [-1.553, 2.69, -0.294], [-3.106, 5.38, -0.294], [3.106, 0.0, -0.294], [1.553, 2.69, -0.294], [0.0, 5.38, -0.294], [6.212, 0.0, -0.294], [4.659, 2.69, -0.294], [3.106, 5.38, -0.294], [3.106, 7.173, 0.294], [6.212, 1.793, 0.294], [4.659, 4.483, 0.294], [-3.106, 7.173, 0.294], [0.0, 1.793, 0.294], [-1.553, 4.483, 0.294], [0.0, 7.173, 0.294], [3.106, 1.793, 0.294], [1.553, 4.483, 0.294], [3.106, 7.173, 2.193], [6.212, 1.793, 2.193], [4.659, 4.483, 2.193], [-3.106, 7.173, 2.193], [0.0, 1.793, 2.193], [-1.553, 4.483, 2.193], [0.0, 7.173, 2.193], [3.106, 1.793, 2.193], [1.553, 4.483, 2.193], [0.0, 0.0, 2.781], [-1.553, 2.69, 2.781], [-3.106, 5.38, 2.781], [3.106, 0.0, 2.781], [1.553, 2.69, 2.781], [0.0, 5.38, 2.781], [6.212, 0.0, 2.781], [4.659, 2.69, 2.781], [3.106, 5.38, 2.781], [0.0, 0.005, 4.723], [-1.547, 2.68, 4.72], [-3.114, 5.382, 4.685], [3.104, 0.001, 4.687], [1.547, 2.68, 4.72], [-0.0, 5.387, 4.69], [6.214, 0.001, 4.687], [4.659, 2.692, 4.686], [3.115, 5.381, 4.685], [3.096, 7.168, 5.257], [6.196, 1.787, 5.258], [4.659, 4.479, 5.27], [-3.096, 7.168, 5.258], [0.0, 1.787, 5.28], [-1.561, 4.493, 5.228], [-0.0, 7.188, 5.253], [3.122, 1.786, 5.259], [1.561, 4.493, 5.227], [1.566, 4.502, 7.123], [-1.565, 4.501, 7.124], [0.0, 7.202, 7.168], [3.133, 1.786, 7.175], [6.187, 1.787, 7.174], [4.66, 4.475, 7.197], [-3.089, 7.163, 7.179], [3.092, 7.163, 7.178], [0.001, 1.784, 7.359], [-0.0, 5.392, 7.636], [1.645, 2.746, 7.675], [7.674, 2.745, 7.677], [3.102, 5.375, 7.749], [6.217, 5.375, 7.751], [6.212, 0.008, 7.768], [4.659, 2.684, 7.8], [3.107, 0.008, 7.773], [4.66, 7.961, 7.724], [-0.001, 5.39, 9.499], [1.566, 2.728, 9.613], [-1.567, 2.727, 9.617], [3.08, 5.365, 9.662], [-3.08, 5.365, 9.665], [4.659, 2.681, 9.737], [1.559, 8.077, 9.703], [-1.559, 8.079, 9.711], [0.002, -0.012, 9.723], [0.0, 1.81, 9.478], [0.001, 7.133, 10.175], [1.486, 4.512, 10.219], [-1.488, 4.512, 10.225], [4.658, 4.49, 10.277], [3.056, 1.821, 10.376], [6.257, 1.815, 10.369], [3.082, 7.134, 10.355], [-3.082, 7.132, 10.361], [-0.012, 5.492, 12.384], [4.65, 5.994, 12.478], [4.643, 0.907, 13.05], [-0.01, 1.111, 12.673], [-2.289, 7.102, 13.187], [2.525, 3.943, 13.36], [6.777, 3.947, 13.362], [2.261, 7.105, 13.147], [-0.008, 3.117, 15.123], [4.651, 2.967, 15.396], [-0.013, 6.154, 15.518], [4.653, 6.137, 15.621], [7.065, 1.06, 16.004], [2.232, 1.06, 16.012], [2.292, 4.194, 16.515], [7.008, 4.189, 16.524], [-0.014, 8.27, 17.91], [4.653, 8.175, 18.047], [-0.004, 3.244, 18.412], [4.64, 3.303, 18.4], [2.254, 6.282, 18.965], [-2.277, 6.286, 18.976], [2.333, 1.288, 19.186], [6.96, 1.278, 19.159], [-0.032, 5.265, 21.335], [4.671, 5.45, 21.008]]}, "structure_relaxed_in_r2scan": {"lattice_angstrom": [[9.318, 0.0, 0.0], [-4.659, 8.069, 0.0], [1.091, 2.659, 36.994]], "species": ["Ca", "Ca", "Ca", "Ca", "Ag", "Ag", "Ag", "Ag", "Ca", "Ca", "Ca", "Ca", "Ca", "Ca", "N", "N", "N", "N", "N", "N", "N", "N", "N", "Al", "Al", "Al", "Al", "Al", "Al", "Al", "Al", "Al", "N", "N", "N", "N", "N", "N", "N", "N", "N", "Al", "Al", "Al", "Al", "Al", "Al", "Al", "Al", "Al", "N", "N", "N", "N", "N", "N", "N", "N", "N", "Al", "Al", "Al", "Al", "Al", "Al", "Al", "Al", "Al", "N", "N", "N", "N", "N", "N", "N", "N", "N", "Al", "Al", "Al", "Al", "Al", "Al", "Al", "Al", "Al", "N", "N", "N", "N", "N", "N", "N", "N", "N", "Al", "Al", "Al", "Al", "Al", "Al", "Al", "Al", "Al", "N", "N", "N", "N", "N", "N", "N", "N", "N", "Al", "Al", "Al", "Al", "Al", "Al", "Al", "Al", "Al", "N", "N", "N", "N", "N", "N", "N", "N", "N", "Al", "Al", "Al", "Al", "Al", "Al", "Al", "Al", "Al", "N", "N", "N", "N", "N", "N", "N", "N", "N", "Al", "Al", "Al", "Al", "Al", "Al", "Al", "Al", "Al", "N", "N", "N", "N", "N", "N", "N", "N", "N", "Al", "Al", "Al", "Al", "Al", "Al", "Al", "Al", "Al", "Ag", "Ag", "Ca", "Ca", "Ag", "Ca", "Ca", "Ag", "Ag", "Ag", "Ca", "Ca", "Ca", "Ca", "Ag", "Ag", "Ag", "Ag", "Ca", "Ca", "Ca", "Ca", "Ag", "Ag", "Ag", "Ag"], "cartesian_positions_angstrom": [[-1.118, 5.607, -15.665], [3.551, 5.774, -15.65], [5.745, 0.645, -15.496], [1.429, 0.686, -15.438], [1.306, 3.802, -14.562], [5.838, 3.767, -14.453], [8.262, 0.192, -13.823], [-0.984, 7.71, -13.485], [-0.729, 3.884, -12.255], [6.037, 1.641, -12.176], [5.315, 6.028, -12.237], [1.516, 6.415, -12.146], [3.232, 3.484, -12.122], [1.469, 0.897, -11.907], [3.126, 5.355, -10.432], [0.002, 5.364, -10.354], [1.571, 2.678, -10.354], [7.729, 2.706, -10.293], [6.207, 0.015, -10.309], [-4.595, 8.058, -10.267], [4.67, 2.673, -10.292], [3.046, 0.027, -10.216], [6.2, 5.394, -10.19], [3.144, 7.192, -9.737], [-0.056, 7.192, -9.728], [1.541, 4.475, -9.709], [-0.044, 1.802, -9.673], [4.681, 4.467, -9.649], [-1.581, 4.513, -9.633], [3.138, 1.775, -9.619], [-3.083, 7.16, -9.568], [6.221, 1.798, -9.556], [3.11, 7.164, -7.803], [1.559, 4.483, -7.798], [-0.002, 7.17, -7.786], [-0.002, 1.801, -7.768], [4.649, 4.476, -7.75], [-1.547, 4.483, -7.738], [3.108, 1.804, -7.73], [-3.107, 7.171, -7.688], [6.212, 1.794, -7.701], [0.008, 5.387, -7.189], [3.102, 5.383, -7.185], [1.55, 2.697, -7.176], [9.308, 0.002, -7.179], [1.554, 8.045, -7.188], [-1.544, 8.068, -7.169], [6.208, 5.374, -7.161], [-1.542, 2.696, -7.153], [4.651, 2.696, -7.142], [-0.008, 0.003, -5.271], [-1.549, 2.69, -5.26], [-3.108, 5.374, -5.261], [3.113, 0.001, -5.263], [1.55, 2.694, -5.273], [0.004, 5.38, -5.279], [6.213, -0.006, -5.279], [4.658, 2.691, -5.252], [3.104, 5.381, -5.278], [3.104, 7.172, -4.683], [6.214, 1.788, -4.685], [4.657, 4.485, -4.679], [-3.106, 7.174, -4.692], [0.001, 1.792, -4.68], [-1.55, 4.485, -4.683], [0.003, 7.171, -4.684], [3.103, 1.793, -4.682], [1.553, 4.486, -4.684], [3.106, 7.173, -2.781], [6.212, 1.793, -2.781], [4.659, 4.483, -2.781], [-3.106, 7.173, -2.781], [0.0, 1.793, -2.781], [-1.553, 4.483, -2.781], [0.0, 7.173, -2.781], [3.106, 1.793, -2.781], [1.553, 4.483, -2.781], [0.0, 0.0, -2.193], [-1.553, 2.69, -2.193], [-3.106, 5.38, -2.193], [3.106, 0.0, -2.193], [1.553, 2.69, -2.193], [0.0, 5.38, -2.193], [6.212, 0.0, -2.193], [4.659, 2.69, -2.193], [3.106, 5.38, -2.193], [0.0, 0.0, -0.294], [-1.553, 2.69, -0.294], [-3.106, 5.38, -0.294], [3.106, 0.0, -0.294], [1.553, 2.69, -0.294], [0.0, 5.38, -0.294], [6.212, 0.0, -0.294], [4.659, 2.69, -0.294], [3.106, 5.38, -0.294], [3.106, 7.173, 0.294], [6.212, 1.793, 0.294], [4.659, 4.483, 0.294], [-3.106, 7.173, 0.294], [0.0, 1.793, 0.294], [-1.553, 4.483, 0.294], [0.0, 7.173, 0.294], [3.106, 1.793, 0.294], [1.553, 4.483, 0.294], [3.106, 7.173, 2.193], [6.212, 1.793, 2.193], [4.659, 4.483, 2.193], [-3.106, 7.173, 2.193], [0.0, 1.793, 2.193], [-1.553, 4.483, 2.193], [0.0, 7.173, 2.193], [3.106, 1.793, 2.193], [1.553, 4.483, 2.193], [0.0, 0.0, 2.781], [-1.553, 2.69, 2.781], [-3.106, 5.38, 2.781], [3.106, 0.0, 2.781], [1.553, 2.69, 2.781], [0.0, 5.38, 2.781], [6.212, 0.0, 2.781], [4.659, 2.69, 2.781], [3.106, 5.38, 2.781], [0.001, 0.005, 4.701], [-1.547, 2.682, 4.701], [-3.114, 5.382, 4.674], [3.104, 0.0, 4.676], [1.546, 2.682, 4.7], [-0.0, 5.386, 4.674], [6.213, -0.001, 4.676], [4.659, 2.692, 4.674], [3.113, 5.383, 4.674], [3.101, 7.17, 5.271], [6.2, 1.787, 5.265], [4.659, 4.481, 5.28], [-3.1, 7.169, 5.272], [0.0, 1.786, 5.304], [-1.559, 4.493, 5.244], [-0.001, 7.182, 5.266], [3.118, 1.788, 5.266], [1.559, 4.493, 5.243], [1.562, 4.502, 7.125], [-1.563, 4.501, 7.126], [-0.001, 7.192, 7.157], [3.126, 1.786, 7.16], [6.19, 1.786, 7.157], [4.66, 4.48, 7.183], [-3.096, 7.164, 7.173], [3.098, 7.166, 7.17], [0.001, 1.785, 7.296], [-0.001, 5.391, 7.697], [1.628, 2.737, 7.702], [7.69, 2.735, 7.701], [3.102, 5.378, 7.779], [6.216, 5.377, 7.785], [6.21, 0.002, 7.788], [4.659, 2.686, 7.804], [3.108, 0.002, 7.791], [4.66, 7.982, 7.766], [-0.003, 5.393, 9.554], [1.577, 2.73, 9.602], [-1.579, 2.723, 9.599], [3.09, 5.373, 9.668], [-3.09, 5.372, 9.678], [4.658, 2.683, 9.709], [1.559, 8.078, 9.688], [-1.558, 8.077, 9.695], [0.002, -0.011, 9.716], [0.001, 1.822, 9.615], [0.003, 7.147, 10.247], [1.504, 4.513, 10.289], [-1.505, 4.502, 10.292], [4.656, 4.486, 10.312], [3.068, 1.811, 10.372], [6.246, 1.808, 10.371], [3.074, 7.142, 10.405], [-3.075, 7.143, 10.409], [-0.026, 5.442, 12.4], [4.631, 5.946, 12.512], [4.622, 0.897, 13.122], [-0.035, 1.004, 12.862], [-2.273, 7.055, 13.152], [2.478, 3.924, 13.387], [6.785, 3.93, 13.387], [2.212, 7.059, 13.093], [-0.016, 3.048, 15.236], [4.641, 2.936, 15.455], [-0.021, 6.112, 15.519], [4.639, 6.11, 15.624], [7.044, 0.998, 16.079], [2.224, 0.994, 16.085], [2.28, 4.149, 16.567], [6.997, 4.142, 16.577], [-0.014, 8.201, 17.989], [4.654, 8.12, 18.112], [0.004, 3.19, 18.498], [4.648, 3.252, 18.474], [2.265, 6.21, 19.049], [-2.282, 6.214, 19.054], [2.339, 1.231, 19.274], [6.958, 1.22, 19.243], [-0.02, 5.176, 21.461], [4.676, 5.404, 21.108]]}}], "notes_on_the_results": {"notes": ["the search could add or remove atoms at the chemical potentials given, as if from a reservoir, and the interface energy includes what that gained; had the two crystals been their only source, with pure elements left over, the same cells would give 1.52 J/m², or less if those elements reacted in turn"]}, "run_times": ["structure search with the learned potential PET-MAD, 3 runs (182 to 202 atoms): 939 to 1,064 s each on 16 vCPUs (AMD EPYC).", "r²SCAN relaxation in our DFT code, 3 runs (182 to 202 atoms): 174 to 307 s each on 16 vCPUs (AMD EPYC, Intel Xeon).", "r²SCAN single point in our DFT code (182 atoms): 595 s on 16 vCPUs (AMD EPYC).", "r²SCAN single point in our DFT code, 2 runs (202 atoms): 222 to 241 s each on 16 vCPUs (AMD EPYC)."]}